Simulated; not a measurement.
{"formula": "RbScGeS4", "space_group": "P2_1/m", "property": "refractive index and optical absorption", "method": {"name": "r²SCAN+rVV10 by independent particles, moved to HSE06's gap, without excitons, local fields, phonons or spin–orbit coupling", "program": "dft", "known_error": "In our tests on 54 crystals with direct gaps over 1.2 eV, it missed the refractive index measured below the gap by 3% on average, while Abbe numbers were about a quarter too high, and absorption near the edge was often only half the measured."}, "notes": ["The onsets share the error of HSE06's gap. In our tests on 150 semiconductors to which it gave 1 to 4 eV, HSE06 missed the measured gap by 0.3 eV on average, and was up to about 1 eV too narrow in ionic ones.", "Coordinates of k are in the reciprocal axes of the conventional cell.", "The remaining notes are on the crystal's structure and ground state.", "The gap in r²SCAN+rVV10 is typically 20 to 30% too narrow, by our tests."], "values": {"refractive_index_at_long_wavelengths": 2.25, "electronic_permittivity": 5.08, "refractive_index_at_589_nm": 2.37, "refractive_index_at_589_nm_by_polarisation": {"at 30° from c": 2.29, "along b": 2.35, "at 11° from a": 2.46}, "birefringence_at_long_wavelengths": 0.137, "birefringence_at_589_nm": 0.176, "abbe_number": null, "onset_of_direct_absorption_at_1_per_μm_eV": 3.1, "onset_above_band_gap_eV": 0.4, "onset_of_direct_absorption_at_10_per_μm_eV": 3.82, "direct_absorption_at_589_nm_per_μm": 0, "efficiency_of_an_ideal_solar_cell_0.5_μm_thick_by_direct_absorption_percent": 3.1}, "structure": {"cell": {"a": 6.209, "b": 6.622, "c": 8.864, "beta": 109.09}, "sites": [["Rb", "2e", 0.2549, 0.25, 0.4466], ["Sc", "2e", 0.2818, 0.25, 0.9518], ["Ge", "2e", 0.7301, 0.25, 0.8407], ["S", "2e", 0.9314, 0.25, 0.6807], ["S", "2e", 0.971, 0.25, 0.0821], ["S", "4f", 0.4845, 0.5044, 0.8067]], "relaxed_in": "r²SCAN+rVV10", "starting_structure": "a calculated one from the Alexandria database"}, "ground_state": {"method": "r²SCAN+rVV10", "program": "dft", "energy_above_hull_meV_per_atom": 39, "magnetic_order": "none"}, "notes_on_the_results": {"notes": ["Every transition is moved up by 0.74 eV, which makes the least direct gap 2.72 eV, as in HSE06. That is also its band gap, to within 0.02 eV.", "The transition across r²SCAN+rVV10's least direct gap, at the zone-boundary point k = (0.5, 0, −0.5), is forbidden or nearly so: its Kane energy 2|p|²/m is under 0.01 eV. The first transition at that point whose mean Kane energy is 1 eV or more lies 1.53 eV higher.", "Direct absorption that is under 1 per μm, but can still matter in a thick piece, begins at the least direct gap of 2.72 eV.", "Some polarisation reaches 1 per μm at 3.08 eV, and at 3.64 eV all of them do, a spread of 0.56 eV. The first polarisation lies along b and the last nearly perpendicular to the ab plane, 90° apart.", "Up to 10 eV, the mean ε₂, smoothed by 0.1 eV, has peaks of 5.4 at 4.4 eV, 5.9 at 5.8 eV, 6.6 at 7.0 eV and 6.2 at 7.8 eV.", "The mean index rises by 0.0977 from 656 to 486 nm, for an Abbe number of 14.0, which doesn't count, since the crystal absorbs at or near those wavelengths.", "Sunlight (AM1.5G) offers 4.0 mA/cm² above the band gap of 2.70 eV, of which a film 500 nm thick on a mirror, with no reflection at its front, absorbs 1.4. With only the radiative loss of a perfect absorber with that gap, a film's efficiency would be 3.1%."]}, "run_times": {"this_property": ["HSE06 single point with band energies (14 atoms, 24 k-points, bands at 3 k-points): 17 s on 16 vCPUs (Intel Xeon).", "r²SCAN+rVV10 single point with independent-particle optics (14 atoms, 54 k-points, 132 bands, k·p interpolation between the k-points): 1.7 min on 4 vCPUs (Intel Xeon).", "r²SCAN+rVV10 single point with independent-particle optics (14 atoms, 54 k-points, 1 k-point for the optics, 35 empty bands): 34 s on 4 vCPUs (Intel Xeon).", "Together these used 14 vCPU-minutes."]}}